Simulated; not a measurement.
{"formula": "C8H9NO2", "space_group": "P2_1/c", "property": "electric field gradients and quadrupole couplings", "method": {"name": "r²SCAN+rVV10", "program": "dft", "known_error": "In our tests on 74 crystals, 83 quadrupole couplings of various elements lay typically 10% from the measured ones, and within 25% four times in five, though small ones can be far off."}, "notes": ["The gradients are for atoms at rest. Vzz is the tensor's principal value of largest size. A coupling is the size of eQVzz/h, for the isotope's tabulated quadrupole moment Q (Stone, IAEA, INDC(NDS)-0833, 2021). A site's number counts its element's sites in the structure's order.", "Our tests had no ²H, and no ¹⁴N in a molecule. Where water or a CH₃, NH₃ or NH₄ group turns, a measured coupling is an average, and can be far smaller.", "The remaining notes are on the crystal's structure and ground state.", "In a crystal of molecules, the gap in r²SCAN+rVV10 was typically 35 to 45% narrower than by G₀W₀ in our tests."], "caution": "Some of these results are doubtful; see the notes after them.", "values": {"sites": {"C1": {"Vzz_1e21_V_per_m2": 2.83, "asymmetry": 0.35}, "C2": {"Vzz_1e21_V_per_m2": 1.51, "asymmetry": 0.74}, "C3": {"Vzz_1e21_V_per_m2": -3.38, "asymmetry": 0.22}, "C4": {"Vzz_1e21_V_per_m2": 2.78, "asymmetry": 0.27}, "C5": {"Vzz_1e21_V_per_m2": 2.0, "asymmetry": 0.49}, "C6": {"Vzz_1e21_V_per_m2": 0.63, "asymmetry": 0.39}, "C7": {"Vzz_1e21_V_per_m2": 2.23, "asymmetry": 0.26}, "C8": {"Vzz_1e21_V_per_m2": 2.74, "asymmetry": 0.25}, "H1": {"Vzz_1e21_V_per_m2": 2.69, "asymmetry": 0.08, "isotope": "2H", "quadrupole_coupling_size_MHz": 0.186, "highest_NQR_line_MHz": 0.143}, "H2": {"Vzz_1e21_V_per_m2": 2.51, "asymmetry": 0.24, "isotope": "2H", "quadrupole_coupling_size_MHz": 0.173, "highest_NQR_line_MHz": 0.14}, "H3": {"Vzz_1e21_V_per_m2": 3.49, "asymmetry": 0.2, "isotope": "2H", "quadrupole_coupling_size_MHz": 0.241, "highest_NQR_line_MHz": 0.193}, "H4": {"Vzz_1e21_V_per_m2": 2.85, "asymmetry": 0.08, "isotope": "2H", "quadrupole_coupling_size_MHz": 0.197, "highest_NQR_line_MHz": 0.152}, "H5": {"Vzz_1e21_V_per_m2": 2.79, "asymmetry": 0.03, "isotope": "2H", "quadrupole_coupling_size_MHz": 0.193, "highest_NQR_line_MHz": 0.146}, "H6": {"Vzz_1e21_V_per_m2": 2.79, "asymmetry": 0.02, "isotope": "2H", "quadrupole_coupling_size_MHz": 0.193, "highest_NQR_line_MHz": 0.146}, "H7": {"Vzz_1e21_V_per_m2": 2.93, "asymmetry": 0.07, "isotope": "2H", "quadrupole_coupling_size_MHz": 0.202, "highest_NQR_line_MHz": 0.156}, "H8": {"Vzz_1e21_V_per_m2": 2.84, "asymmetry": 0.04, "isotope": "2H", "quadrupole_coupling_size_MHz": 0.196, "highest_NQR_line_MHz": 0.149}, "H9": {"Vzz_1e21_V_per_m2": 2.92, "asymmetry": 0.07, "isotope": "2H", "quadrupole_coupling_size_MHz": 0.201, "highest_NQR_line_MHz": 0.155}, "O1": {"Vzz_1e21_V_per_m2": 20.4, "asymmetry": 0.77, "isotope": "17O", "quadrupole_coupling_size_MHz": 12.7, "highest_NQR_line_MHz": 3.48}, "O2": {"Vzz_1e21_V_per_m2": 13.5, "asymmetry": 0.6, "isotope": "17O", "quadrupole_coupling_size_MHz": 8.37, "highest_NQR_line_MHz": 2.37}, "N": {"Vzz_1e21_V_per_m2": -9.97, "asymmetry": 0.86, "Vzz_axis": "at 34° to its shortest bond (to C)", "isotope": "14N", "quadrupole_coupling_size_MHz": 4.93, "highest_NQR_line_MHz": 4.76}}}, "structure": {"cell": {"a": 13.095, "b": 3.741, "c": 13.995, "beta": 92.03}, "sites": [["C", "4e", 0.0936, 0.1756, 0.3287], ["C", "4e", 0.1955, 0.1832, 0.8455], ["C", "4e", 0.226, 0.024, 0.9331], ["C", "4e", 0.2663, 0.2063, 0.7731], ["C", "4e", 0.3254, 0.6038, 0.4493], ["C", "4e", 0.3546, 0.734, 0.0441], ["C", "4e", 0.3647, 0.0787, 0.7879], ["C", "4e", 0.3934, 0.5733, 0.3757], ["H", "4e", 0.0759, 0.0374, 0.2617], ["H", "4e", 0.0929, 0.0981, 0.9815], ["H", "4e", 0.1132, 0.6601, 0.0869], ["H", "4e", 0.2418, 0.1711, 0.2058], ["H", "4e", 0.301, 0.5247, 0.0635], ["H", "4e", 0.3539, 0.568, 0.6016], ["H", "4e", 0.4196, 0.0958, 0.7319], ["H", "4e", 0.4311, 0.6191, 0.0431], ["H", "4e", 0.4704, 0.6747, 0.3875], ["O", "4e", 0.0678, 0.5666, 0.135], ["O", "4e", 0.16, 0.5035, 0.5053], ["N", "4e", 0.0256, 0.2158, 0.3918]], "relaxed_in": "r²SCAN+rVV10", "starting_structure": "a measured one from the Crystallography Open Database"}, "ground_state": {"method": "r²SCAN+rVV10", "program": "dft", "energy_above_hull_meV_per_atom": 250, "magnetic_order": "none"}, "notes_on_the_results": {"notes": ["By Löwdin's projections, N's p orbital along the axis of Vzz holds 1.50 electrons, and the two across it 1.08 each on average. These counts move charge from anions to cations, so they compare only between sites with like neighbours, and to about 0.03 electron. In our tests such counts followed large changes of a gradient, but not always those of about 10%.", "Where the asymmetry is near 1, Vzz's sign and axis say little.", "The remaining notes are on the crystal's structure and ground state.", "Its volume ends 9% smaller than in the measured structure from which it began. The calculation leaves out thermal and zero-point expansion.", "Another structure of this formula, one from the Materials Project in space group P2_1/c too, made of separate C₈H₉O₂N molecules whose atoms are bonded differently, lies 101 meV per atom below the crystal."]}, "run_times": {"this_property": ["r²SCAN+rVV10 single point with electric field gradients (80 atoms, 60 k-points): 30 s on 16 vCPUs (Intel Xeon).", "r²SCAN+rVV10 single point (80 atoms, 60 k-points): 41 s on 16 vCPUs (Intel Xeon).", "Together these used 19 vCPU-minutes."]}}